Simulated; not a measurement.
{"formula": "Bi5CoFe4O15", "space_group": "P1", "property": "relaxed structure and formation energy", "method": {"name": "r²SCAN+U (U = 2.3 eV on Co and 2.5 eV on Fe)", "program": "dft", "known_error": "On oxides and halides with a U in our tests, it missed measured formation enthalpies by 0.03 eV per atom and volumes by 1% on average. Its competing phases and elements may have used any of our builds. Put on one zero, their energies agreed within 0.13 meV per atom in nine of ten, but about one magnetic run in fifty ended in another state."}, "notes": ["A learned potential took the relaxation's first steps, and DFT finished it. No distortion of lower symmetry was looked for, except any that an order of spins or orbitals brings, so the crystal may be unstable against one.", "The values with spin–orbit coupling rest on a further run, with no atom moved and the spins started along c. All the others leave it out. In our tests on four compounds of Pb, formation energies lay 0.12 eV per atom below measured enthalpies on average without the coupling, and 0.03 below with it.", "The hull is built from a list of measured and predicted phases of these elements, in the same method. Most of those were relaxed by a learned potential and then loosely by DFT, which in a few left the potential's cell as it was.", "The energies of the metals with a U, and of O₂, F₂ and Cl₂, each have a shift that is fitted to measured formation enthalpies.", "A label such as Bi1 counts that element's sites, in the structure's order.", "The formation energy is relative to rhombohedral Bi, Co's fitted energy, Fe's fitted energy and O₂'s fitted energy.", "In our tests on oxides, the gap in r²SCAN with a U missed measured ones by 0.5 eV on average, and was about as often too wide as too narrow.", "r²SCAN+U can choose the wrong magnetic order, or give one to a crystal that really has none."], "caution": "Some of these results are doubtful; see the notes after them.", "structure": {"cell": {"a": 5.592, "b": 9.8, "c": 12.453, "alpha": 97.55, "beta": 103.07, "gamma": 106.58}, "sites": [["Bi", "1a", 0, 0, 0], ["Bi", "1a", 0.0969, 0.905, 0.2969], ["Bi", "1a", 0.1968, 0.8014, 0.5989], ["Bi", "1a", 0.2977, 0.6985, 0.9006], ["Bi", "1a", 0.4028, 0.5996, 0.1967], ["Bi", "1a", 0.4965, 0.5043, 0.4981], ["Bi", "1a", 0.5978, 0.4011, 0.8005], ["Bi", "1a", 0.6983, 0.3007, 0.0994], ["Bi", "1a", 0.8032, 0.2026, 0.3956], ["Bi", "1a", 0.899, 0.0994, 0.6978], ["Co", "1a", 0.269, 0.2941, 0.2432], ["Co", "1a", 0.8692, 0.6922, 0.0437], ["Fe", "1a", 0.0634, 0.4907, 0.6417], ["Fe", "1a", 0.1633, 0.3886, 0.9422], ["Fe", "1a", 0.3692, 0.1931, 0.5427], ["Fe", "1a", 0.4658, 0.0895, 0.8422], ["Fe", "1a", 0.5651, 0.9913, 0.1414], ["Fe", "1a", 0.6624, 0.8924, 0.4405], ["Fe", "1a", 0.7656, 0.7901, 0.7438], ["Fe", "1a", 0.9686, 0.5943, 0.3422], ["O", "1a", 0.0249, 0.055, 0.4558], ["O", "1a", 0.0969, 0.9762, 0.8109], ["O", "1a", 0.168, 0.3682, 0.0979], ["O", "1a", 0.1847, 0.3531, 0.5563], ["O", "1a", 0.1887, 0.4806, 0.3111], ["O", "1a", 0.1962, 0.4685, 0.7953], ["O", "1a", 0.2261, 0.8503, 0.0577], ["O", "1a", 0.2946, 0.7795, 0.4095], ["O", "1a", 0.3642, 0.1693, 0.695], ["O", "1a", 0.3791, 0.151, 0.1558], ["O", "1a", 0.388, 0.2763, 0.9106], ["O", "1a", 0.3932, 0.2744, 0.3913], ["O", "1a", 0.4236, 0.6515, 0.6578], ["O", "1a", 0.4929, 0.5746, 0.011], ["O", "1a", 0.5648, 0.9728, 0.2959], ["O", "1a", 0.5861, 0.9501, 0.7591], ["O", "1a", 0.5908, 0.0799, 0.5106], ["O", "1a", 0.5993, 0.0703, 0.9965], ["O", "1a", 0.6276, 0.4542, 0.2568], ["O", "1a", 0.6941, 0.3785, 0.6087], ["O", "1a", 0.768, 0.7664, 0.8982], ["O", "1a", 0.7842, 0.7541, 0.3562], ["O", "1a", 0.7894, 0.8781, 0.112], ["O", "1a", 0.7989, 0.8714, 0.5949], ["O", "1a", 0.8214, 0.2503, 0.8584], ["O", "1a", 0.894, 0.1774, 0.2118], ["O", "1a", 0.966, 0.5731, 0.4956], ["O", "1a", 0.9798, 0.5484, 0.957], ["O", "1a", 0.989, 0.6776, 0.7105], ["O", "1a", 0.9929, 0.6736, 0.1922]], "relaxed_in": "r²SCAN+U (U = 2.3 eV on Co and 2.5 eV on Fe)", "before_relaxation": {"source": "a calculated one from the Materials Project", "space_group": "P1", "cell": {"a": 5.604, "b": 9.855, "c": 12.528, "alpha": 98.17, "beta": 102.75, "gamma": 106.24}, "sites": [["Bi", "1a", 0, 0, 0], ["Bi", "1a", 0.0926, 0.8966, 0.2954], ["Bi", "1a", 0.192, 0.7963, 0.5959], ["Bi", "1a", 0.2929, 0.6976, 0.9], ["Bi", "1a", 0.3862, 0.5972, 0.1928], ["Bi", "1a", 0.4886, 0.4947, 0.492], ["Bi", "1a", 0.5904, 0.3989, 0.799], ["Bi", "1a", 0.6926, 0.2981, 0.0991], ["Bi", "1a", 0.7909, 0.1996, 0.3928], ["Bi", "1a", 0.8907, 0.0971, 0.6954], ["Co", "1a", 0.2628, 0.2964, 0.2386], ["Co", "1a", 0.8594, 0.6929, 0.0408], ["Fe", "1a", 0.0546, 0.4847, 0.64], ["Fe", "1a", 0.1575, 0.3856, 0.9424], ["Fe", "1a", 0.3549, 0.1862, 0.5386], ["Fe", "1a", 0.4564, 0.0857, 0.8414], ["Fe", "1a", 0.5623, 0.9875, 0.1408], ["Fe", "1a", 0.6587, 0.8863, 0.4397], ["Fe", "1a", 0.7573, 0.7849, 0.7412], ["Fe", "1a", 0.9541, 0.5833, 0.3385], ["O", "1a", 0.0179, 0.0419, 0.4514], ["O", "1a", 0.0858, 0.9747, 0.8159], ["O", "1a", 0.1524, 0.3586, 0.0973], ["O", "1a", 0.1653, 0.3426, 0.5508], ["O", "1a", 0.182, 0.4653, 0.3104], ["O", "1a", 0.1939, 0.4618, 0.7947], ["O", "1a", 0.2259, 0.8464, 0.0545], ["O", "1a", 0.2882, 0.7692, 0.4112], ["O", "1a", 0.3462, 0.1647, 0.6941], ["O", "1a", 0.3718, 0.1481, 0.1569], ["O", "1a", 0.3893, 0.2734, 0.9153], ["O", "1a", 0.3972, 0.2646, 0.3887], ["O", "1a", 0.4188, 0.6426, 0.6538], ["O", "1a", 0.4791, 0.5715, 0.0136], ["O", "1a", 0.5518, 0.9635, 0.2933], ["O", "1a", 0.5683, 0.9427, 0.7537], ["O", "1a", 0.5878, 0.0735, 0.5123], ["O", "1a", 0.5996, 0.0628, 0.9964], ["O", "1a", 0.6086, 0.438, 0.2548], ["O", "1a", 0.6835, 0.3735, 0.6118], ["O", "1a", 0.7527, 0.7617, 0.8968], ["O", "1a", 0.7694, 0.7414, 0.3509], ["O", "1a", 0.7893, 0.8672, 0.1134], ["O", "1a", 0.801, 0.864, 0.5942], ["O", "1a", 0.8173, 0.2437, 0.8546], ["O", "1a", 0.9009, 0.1745, 0.2143], ["O", "1a", 0.9473, 0.5628, 0.4927], ["O", "1a", 0.965, 0.5444, 0.958], ["O", "1a", 0.9904, 0.6743, 0.7136], ["O", "1a", 0.9954, 0.6594, 0.1902]]}}, "values": {"formation_energy_eV_per_atom": -1.471, "energy_above_hull_meV_per_atom": 22, "band_gap_eV": 1.58, "density_g_per_cm3": 8.36, "volume_Å3_per_atom": 12.46, "magnetic_order": "ferrimagnetic", "kind_of_order_is_decided_in_this_method": false, "net_moment_μB_per_formula_unit": 1.0, "formation_energy_with_spin_orbit_eV_per_atom": -1.376, "band_gap_with_spin_orbit_eV": 1.55, "dimensions_of_bonding": 3, "is_polar": true, "nearest_neighbours_Å": {"Co–O": 1.87, "Fe–O": 1.95, "Bi–O": 2.25}, "neighbours": {"Bi1, Bi2, Bi3, Bi4, Bi5, Bi6, Bi7, Bi8, Bi9 and Bi10": "6 O at 2.25 to 2.59 Å", "Co1 and Co2": "6 O at 1.87 to 2.12 Å [CoO₆ octahedron, uneven bonds, angles 80 to 102°]", "Fe1, Fe2, Fe3, Fe4, Fe5, Fe6, Fe7 and Fe8": "6 O at 1.95 to 2.16 Å [FeO₆ octahedron, uneven bonds, angles 79 to 101°]", "O1, O2, O4, O6, O8, O9, O11, O13, O15, O16, O17, O18, O22, O24, O25 and O27": "2 Fe at 1.95 to 2.14 Å and 2 Bi at 2.25 to 2.53 Å", "O3, O5, O7, O10, O14, O19, O21, O23, O26 and O28": "1 Fe at 1.95 to 2.12 Å, 1 Co at 1.98 to 2.12 Å and 2 Bi at 2.25 to 2.53 Å", "O12": "1 Co at 1.87 Å, 1 Fe at 2.16 Å and 2 Bi at 2.30 and 2.57 Å", "O20 and O29": "2 Fe at 1.96 to 2.11 Å and 2 Bi (1 at 2.26 to 2.27 and 1 at 2.54 to 2.56 Å)", "O30": "1 Co at 1.87 Å, 1 Fe at 2.13 Å and 2 Bi at 2.30 and 2.59 Å"}, "shortest_distances_of_other_pairs_Å": {"Bi–Co": 3.04, "Bi–Fe": 3.05, "Bi–Bi": 3.89, "Co–Fe": 3.92, "Fe–Fe": 3.93}, "lowest_mixture_of_other_formulas": [{"formula": "Bi2O3", "space_group": "P2_1/c", "share_of_atoms": 0.433, "formation_energy_eV_per_atom": -1.373, "structure_is_from": "the Materials Project"}, {"formula": "Fe2O3", "space_group": "R-3c", "share_of_atoms": 0.4, "formation_energy_eV_per_atom": -1.703, "structure_is_from": "the Materials Project"}, {"formula": "Co3O4", "space_group": "Fd-3m", "share_of_atoms": 0.093, "formation_energy_eV_per_atom": -1.309, "structure_is_from": "the Materials Project"}, {"formula": "Bi4O7", "space_group": "P-1", "share_of_atoms": 0.073, "formation_energy_eV_per_atom": -1.291, "structure_is_from": "the Materials Project"}], "energy_above_that_mixture_meV_per_atom": 22}, "notes_on_the_results": {"notes": ["Through its 6 O, each Bi shares faces with 0 to 1 Co and 0 to 1 Fe, edges with 0 to 2 Co and 1 to 3 Fe, and corners with 6 Bi (Bi–O–Bi 110 to 114°), 0 to 2 Co and 1 to 3 Fe. Through its 6 O, each Co shares a face with 1 Bi, edges with 3 Bi, and corners with 3 Bi and 6 Fe. Through its 6 O, each Fe shares a face with 1 Bi, edges with 3 Bi, and corners with 3 Bi, 0 to 4 Co and 2 to 6 Fe (Fe–O–Fe 153 to 155°).", "No other structure of this formula was found to lie lower.", "Occupations of the d shells' natural orbitals, out of 1 for each spin, with U = 2.3 eV on Co and 2.5 eV on Fe: Co1, majority 1.00 × 3, 0.99 × 2 and minority 1.00, 0.39, 0.26, 0.15 × 2; Co2, majority 1.00 × 3, 0.99 × 2 and minority 1.00, 0.39, 0.26, 0.15 × 2; Fe1, majority 1.00 × 3, 0.99 × 2 and minority 0.26 × 2, 0.11, 0.10 × 2; Fe2, majority 1.00 × 3, 0.99, 0.98 and minority 0.27, 0.26, 0.10 × 3. Other sites are left out.", "The electrons with a U may settle in several states, and this is the lowest that a search found in this cell.", "Whether the band gap is direct is left open, since the calculated cell is nearly 5 copies of a smaller one, whose bands it folds together."]}, "run_times": {"relaxation_and_ground_state": ["The learned potential PET-OMat, first guess at the structure, which DFT may not use (50 atoms): 10 s on 4 vCPUs (AMD EPYC).", "r²SCAN+U single point, 62 runs: from 15 s (50 atoms, 32 k-points, light settings) to 3.1 min (50 atoms, 84 k-points, spin-polarised) on 16 vCPUs (AMD EPYC), summing to 65 min.", "r²SCAN+U search for the lowest filling of the orbitals, 2 runs (50 atoms, 6 k-points, spin-polarised, light settings): 40 s to 12 min each on 16 vCPUs (AMD EPYC).", "r²SCAN+U relaxation, 2 runs (50 atoms, spin-polarised): 2.0 min (24 k-points, 10 steps) and 4.2 min (36 k-points, 14 steps) on 16 vCPUs (AMD EPYC).", "r²SCAN+U single point with band energies, 5 runs (50 atoms, spin-polarised): from 41 s (12 k-points, bands at 22 k-points) to 3.1 min (84 k-points, bands at 93 k-points) on 16 vCPUs (AMD EPYC), summing to 10 min.", "r²SCAN+U+SOC single point with band energies (50 atoms, 12 k-points, bands at 22 k-points): 2.3 min on 16 vCPUs (AMD EPYC).", "Together these used 26 vCPU-hours."]}}